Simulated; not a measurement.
{"formula": "LiMg3Zn", "space_group": "Cmcm", "property": "Bader charges", "method": {"name": "r²SCAN, with Bader's analysis of the density", "program": "our DFT code", "known_error": "In our tests on over 100 crystals, our DFT code's and VASP's mean charges of an element differed by 0.01 e in the median, and by about 0.3 e at most, in perchlorates, where our DFT code's match a calculation with all the electrons."}, "notes": ["Sites are numbered by element in the order of the structure's list, and are given only where an element's atoms differ by 0.05 e or more.", "A Bader charge is not an oxidation state: in a salt it's usually smaller, and in an alloy it also counts how the atoms share the space.", "Our own script averages the atoms' charges, and gives any maximum of the density on a bond between two like atoms of a non-metal or metalloid to those atoms.", "Electrons between the atoms, as in an electride, count as an atom's unless the density has a maximum there."], "values": {"mean_charges_e": {"Li": 0.83, "Mg": 0.95, "Zn": -3.48}, "charges_of_unlike_sites_e": {"Mg1": 0.97, "Mg2": 1.32, "Mg3": 0.57}, "mean_basin_volumes_Å3": {"Li": 3.9, "Mg": 12.8, "Zn": 49.5}, "electrons_outside_the_atoms_per_formula_unit": 0.2}, "structure": {"cell": {"a": 4.682, "b": 17.114, "c": 4.678}, "sites": [["Li", "4c", 0, 0.1558, 0.25], ["Mg", "4c", 0, 0.5602, 0.25], ["Mg", "4c", 0, 0.7505, 0.25], ["Mg", "4c", 0, 0.9402, 0.25], ["Zn", "4c", 0, 0.3446, 0.25]], "relaxed_in": "r²SCAN", "starting_structure": "a calculated one from the Alexandria database"}, "ground_state": {"method": "r²SCAN", "program": "our DFT code", "energy_above_hull_meV_per_atom": 13, "magnetic_order": "none"}, "notes_on_the_results": {"notes": ["The density has maxima away from the nuclei, whose 0.20 electrons per formula unit belong to no atom.", "The basins leave out 2% of the cell, where the density is under 0.001 electrons per bohr³ or belongs to no atom."]}, "run_times": {"this_property": ["Our DFT code, r²SCAN single point with Bader charges (10 atoms, 512 k-points): 38 s on 4 vCPUs (Intel Xeon)."]}}